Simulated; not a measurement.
{"reaction": "[In(H₂O)₆]³⁺ + CO₃²⁻ ⇌ [In(HCO₃)(OH)(H₂O)₄]⁺ + H₂O", "what": "Binding of CO₃²⁻, to give In(III) with 1 × carbonate, at a net charge of +1", "ligand": {"name": "carbonate", "as_a_neutral_molecule": "H₂CO₃", "SMILES_without_its_movable_protons,_and_with_its_donors_numbered": "[O-:1]C([O-:2])=[O:3]"}, "about": "An equilibrium in water at 25 °C and infinite dilution, of the sort that decides what wet etches, cleans and polishes dissolve and keep in solution. A complex here has one central atom, and is given in its lowest form found, with whatever number of bound waters that has. Ions and ligands are crossed to fill series, so many of these species would really precipitate, polymerise or react further, or form too slowly to be seen, and none of that is considered.", "series": ["Binding of CO₃²⁻, to give M(III) with 1 × carbonate, at a net charge of +1", "Binding of L, with a charge of −2, to give In(III) with 1 × L, at a net charge of +1", "Binding of CO₃²⁻, to give In(III) with n × carbonate, at a net charge of +3 − 2n"], "method": {"solvent": "There are two models of the water, both inside a continuum. The fuller one gives each solute 12 explicit outer waters, beyond any that are bound to its centre. The other has no outer waters. The continuum has no hydrogen bonds, and hydrates small or highly charged ions too weakly, so without outer waters a reaction that neutralises charge is often too favourable by many powers of ten.", "structures": "The learned potential OrbMol-v2, with a cheap continuum and corrections from DFT, searched the number of bound waters, the donors, the protons' places, the shape and the conformation. The lowest forms were then relaxed in B3LYP-D4 by PySCF, in C-PCM water with SMD's radii, with def2-SVP on H to F, def2-TZVP on heavier atoms (less the main groups' f functions), and diffuse functions on N, chalcogens and halogens. They were ranked by their free energy in ωB97M-V, the main method, less 8 kJ/mol for each bound water, which is our estimate of its gain from outer waters. The lowest was given outer waters, as were any close second and any likely form with one or two more bound waters, which may last only among outer ones. The lowest of those was then taken, by that method and the potential's vibrations, or by DFT's own where those were in doubt. It's used in every method. The model with no outer waters uses the form from which that cluster was begun, which needn't be its own lowest. Except under its clusters, a species is described below as it is with no outer waters.", "outer_waters": "The learned potential searched about 250 arrangements of the outer waters on that form, and B3LYP-D4 relaxed the whole of the likeliest cluster in which the solute keeps its protons and ligands. Its vibrations are from one-sided differences of DFT's forces, less the potential's estimate of their anharmonic error. A solute X has the chemical potential of X(H₂O)₁₂, less that of (H₂O)₁₂ at a twelfth of the liquid's concentration. One minimum so stands for the liquid's many arrangements. Bound waters may come off as it relaxes, which leaves more than 12 outer ones, and those further ones are subtracted at water's own chemical potential. The solute's conformation isn't searched again among the waters, so it may keep an inner hydrogen bond that they would really open. A free ligand, or an ion with only water's ligands, usually has the mean of two or three independent searches. Any CCSD(T) value with outer waters is ωB97M-V's, plus what CCSD(T) changes in the reaction without them, in which each proton is for this counted as H₃O⁺ less H₂O. There is none if a species has another form among the waters.", "free_energies": "All methods share the terms for nuclear motion: a rigid rotor with B3LYP-D4's unscaled harmonic vibrations, from differences of its forces, with Grimme's free-rotor entropy for modes under about 100 cm⁻¹. Small imaginary wavenumbers, which waters' nearly free turns often give, count as real. The terms include the spin's multiplicity and the symmetry number, which for a complex and its clusters is that of its donors on the nearest ideal polyhedron, halved if it's chiral and its ligand isn't. A linear complex has the whole molecule's, if that is larger. Other forms, conformers and orbital degeneracy aren't counted. Solutes are at 1 mol/L, and water is the pure liquid.", "energies": "Final energies are single points by PySCF, in the def2-TZVPD basis with density fitting, in SMD's continuum of water at 25 °C, with SMD18's radii for Br and I and at least 2 Å for each metal. Elements past Kr have def2's scalar-relativistic core potentials, and there is no other relativity, no spin–orbit coupling and no counterpoise correction. The second continuum is C-PCM, with 1.2 times the van der Waals radii (1.32 Å for H, and at least 2.4 Å for metals) and no surface tensions. The values in a vacuum are on the same structures. There most ions with two or more negative charges don't bind their last electrons, which only the basis holds in. CCSD(T) is a composite estimate of its basis limit in a vacuum, with ωB97M-V's solvation energy added: Hartree–Fock in quadruple zeta, MP2's correlation extrapolated from triple and quadruple zeta (both by PySCF), and Psi4's DLPNO-CCSD(T) less its local MP2 in triple zeta, with its normal cut-offs, but for a tight one on pairs and looser ones on triples. The bases are jun-cc-pV(n+d)Z for H, B to F and Al to Cl, cc-pwCVnZ for the d block, and aug-cc-pwCVnZ less its highest diffuse shell for the heavier p block, with core potentials from Cu on. The d block's outer cores and the heavier p block's d shells are correlated, and other cores are frozen. On 14 small reactions of ours, the local approximation was 0.014 eV (0.6% of their mean size) from canonical CCSD(T) on average, and at most 0.04 eV (3%), and bound every complex a little too weakly.", "water": "With outer waters, a water molecule's chemical potential is the step from (H₂O)₁₂ to (H₂O)₁₃, by the means of about 16 searches of each. Without them, it's that of one molecule in the continuum, at 55.34 mol/L.", "properties": "Charges, spins and Wiberg's bond orders are of ωB97M-V's orbitals in SMD, in intrinsic atomic orbitals that are built on the free atoms' Hartree–Fock orbitals. The frontier levels are that calculation's too, where the lowest empty one is often a diffuse state, and the dipole is about the centre of mass.", "tests": "Of 464 species that were searched again with twice the starts, 13 came out over 14 kJ/mol lower with outer waters, which is 2.5 powers of ten in a constant, and 13 as much higher. The largest fall was 25 kJ/mol. Of 925 searches of outer waters on ions that had several, 1 ended over 25 kJ/mol above their middle one, or the lower of two. Such a stray is left out, but wouldn't be noticed in a complex with a ligand, which nearly always has only one. In 189 reactions with no outer waters, ωB97M-V/def2-QZVPPD was 2.9 kJ/mol from the main method on average (4.2% of their free energies' mean size). In 189 reactions with no outer waters, ωB97M-V by Psi4 was 0.9 kJ/mol from the main method on average (1.3% of their free energies' mean size).", "runs": "The runs below include those on rival forms, whose warnings needn't apply to the forms that are used."}, "results": [{"model": "with 12 outer waters", "equation": "[In(H₂O)₆]³⁺ + CO₃²⁻ ⇌ [In(HCO₃)(OH)(H₂O)₄]⁺ + H₂O", "known_error": "Against 553 binding constants that were measured, or follow from measured constants, ωB97M-V's values with 12 outer waters were 2.5 powers of ten off on average (50% of their mean size), with a mean error of +1.8. The other methods' average misses were: PBE0-D3(BJ) 3.3, r²SCAN-D4 2.9, CCSD(T) 2.5 (on 131). Between like-charged cases that differ only in the ion or the ligand, the 2741 changes were off by 67% of their measured mean size, and 92% of the 1754 of a power of ten or more had the right sign. Within one oxidation state, the 2708 changes were off by 67% of their measured mean size, and 92% of the 1736 of a power of ten or more had the right sign. The check of ωB97M-V, whose marks were 2 powers of ten, 50% and 85%, was missed. For the 172 with a ligand that we class, like this one, as binding by two donors, the mean error was +2.3, with a standard deviation of 1.8. For the 22 with this case's charges, the mean error was +1.6, with a standard deviation of 1.7. For the 17 with this ion, the mean error was +0.4, with a standard deviation of 2.4. For the 5 with this ligand, the mean error was +3.2, with a standard deviation of 1.6.", "scatter": "Independent searches of one solute's outer waters scatter by about 6 kJ/mol, which here is a standard deviation of about 1.4 in the value.", "log₁₀ K of binding": {"ωB97M-V": 12.1, "PBE0-D3(BJ)": 12.9, "r²SCAN-D4": 12.6, "CCSD(T)": 14.5}, "agreement": "The 4 methods agree in sign, and span 2.4, or 20% of ωB97M-V's value. They share the structures and the model of the water, whose errors aren't in that spread."}, {"model": "with no outer waters", "equation": "[In(H₂O)₆]³⁺ + CO₃²⁻ ⇌ [In(HCO₃)(OH)(H₂O)₄]⁺ + H₂O", "known_error": "Against 553 binding constants that were measured, or follow from measured constants, ωB97M-V's values with no outer waters were 9.3 powers of ten off on average (185% of their mean size), with a mean error of +9.3. The other methods' average misses were: PBE0-D3(BJ) 10.0, r²SCAN-D4 10.1, LC-ωPBE-D3(BJ) 10.4, CCSD(T) 9.1 (on 188). Between like-charged cases that differ only in the ion or the ligand, the 2741 changes were off by 121% of their measured mean size, and 93% of the 1754 of a power of ten or more had the right sign. Within one oxidation state, the 2708 changes were off by 120% of their measured mean size, and 93% of the 1736 of a power of ten or more had the right sign. The check of ωB97M-V, whose marks were 2 powers of ten, 50% and 85%, was missed. For the 172 with a ligand that we class, like this one, as binding by two donors, the mean error was +9.8, with a standard deviation of 4.6. For the 22 with this case's charges, the mean error was +14.4, with a standard deviation of 6.3. For the 17 with this ion, the mean error was +11.2, with a standard deviation of 5.1. For the 5 with this ligand, the mean error was +12.5, with a standard deviation of 2.1.", "log₁₀ K of binding": {"ωB97M-V": 27.3, "PBE0-D3(BJ)": 28.1, "r²SCAN-D4": 29.1, "LC-ωPBE-D3(BJ)": 26.7, "CCSD(T)": 29.7}, "agreement": "The 5 methods agree in sign, and span 3.0, or 11% of ωB97M-V's value. They share the structures and the model of the water, whose errors aren't in that spread.", "in_another_continuum": {"ωB97M-V in C-PCM": 48.1}}], "free_energy's_parts_kJ_per_mol": {"ωB97M-V energy in a vacuum": -2804.5, "ωB97M-V SMD solvation": 2635.1, "B3LYP-D4 nuclear motion, with spin and symmetry": 13.4, "total with no outer waters": -155.9, "ωB97M-V change to the model with outer waters": 86.6, "total with 12 outer waters": -69.3}, "species": [{"species": "[In(H₂O)₆]³⁺", "spin": "singlet", "coordination_number": 6, "shape": "octahedral", "bonds_to_the_centre": [{"donor": "H₂O", "B3LYP-D4_lengths_Å": [2.191, 2.192, 2.193, 2.193, 2.197, 2.199], "ωB97M-V_bond_orders": [0.33, 0.33, 0.33, 0.33, 0.33, 0.33]}], "ωB97M-V_charges_e": {"In": 1.79, "H₂O, on average": 0.2}, "most_positive_proton": {"on": "O", "ωB97M-V_charge_e": 0.451, "B3LYP-D4_bond_length_Å": 0.974}, "ωB97M-V_levels_eV": {"highest filled": -13.05, "lowest empty": -0.287}, "ωB97M-V_dipole_D": 6.04, "ωB97M-V_SMD_solvation_energy_kJ_per_mol": -1974.4, "CCSD_T1_diagnostic": 0.0109, "B3LYP-D4_zero_point_energy_kJ_per_mol": 389.9, "symmetry_number": 24, "searched": {"relaxations by the learned potential": 264, "constitutions ranked by DFT": 9, "forms that DFT began to relax": 6}, "other_forms": [{"form": "[In(H₂O)₇]³⁺", "spin": "singlet", "shape": "capped trigonal prismatic", "donors": {"H₂O": 7}, "free_energy_above_it_with_no_outer_waters_kJ_per_mol": {"ωB97M-V": 15.3, "PBE0-D3(BJ)": 21.7, "r²SCAN-D4": 11.4, "LC-ωPBE-D3(BJ)": 23.9}}, {"form": "[In(H₂O)₈]³⁺", "spin": "singlet", "shape": "square antiprismatic", "donors": {"H₂O": 8}, "free_energy_above_it_with_no_outer_waters_kJ_per_mol": {"ωB97M-V": 23.5, "PBE0-D3(BJ)": 35.5, "r²SCAN-D4": 18.6, "LC-ωPBE-D3(BJ)": 40.1}}], "forms_compared_with_outer_waters": {"about": "Each is from its own search, and as DFT left it. Their free energies are by ωB97M-V and the learned potential's vibrations, and are unsure by about 10 kJ/mol. ", "forms": [{"form": "[In(H₂O)₆]³⁺", "spin": "singlet", "shape": "octahedral", "donors": {"H₂O": 6}, "free_energy_kJ_per_mol": 0}, {"form": "[In(H₂O)₈]³⁺", "spin": "singlet", "shape": "dodecahedral", "donors": {"H₂O": 8}}]}, "its_clusters_with_outer_waters": [{"hydrogen_bonds_given_to_the_outer_waters": 12, "hydrogen_bonds_taken_from_them": 3, "ωB97M-V_charge_on_them_e": 0.91, "B3LYP-D4_bonds_to_the_centre_Å": {"H₂O": [2.196, 2.199, 2.2, 2.203, 2.204, 2.215]}, "ωB97M-V_chemical_potential_less_that_with_no_outer_waters_kJ_per_mol": -68.6}, {"hydrogen_bonds_given_to_the_outer_waters": 12, "hydrogen_bonds_taken_from_them": 2, "ωB97M-V_charge_on_them_e": 0.98, "B3LYP-D4_bonds_to_the_centre_Å": {"H₂O": [2.168, 2.185, 2.198, 2.198, 2.219, 2.233]}, "ωB97M-V_chemical_potential_less_that_with_no_outer_waters_kJ_per_mol": -74.7}]}, {"species": "CO₃²⁻", "spin": "singlet", "ωB97M-V_most_negative_donor's_charge_e": -0.93, "ωB97M-V_levels_eV": {"highest filled": -8.103, "lowest empty": 1.216}, "ωB97M-V_dipole_D": 0.0, "ωB97M-V_SMD_solvation_energy_kJ_per_mol": -1076.3, "CCSD_T1_diagnostic": 0.0202, "B3LYP-D4_zero_point_energy_kJ_per_mol": 35.7, "symmetry_number": 6, "searched": {"relaxations by the learned potential": 132, "constitutions ranked by DFT": 1, "forms that DFT began to relax": 3}, "its_clusters_with_outer_waters": [{"hydrogen_bonds_given_to_the_outer_waters": 0, "hydrogen_bonds_taken_from_them": 8, "ωB97M-V_charge_on_them_e": -0.66, "ωB97M-V_chemical_potential_less_that_with_no_outer_waters_kJ_per_mol": -55.6}, {"hydrogen_bonds_given_to_the_outer_waters": 0, "hydrogen_bonds_taken_from_them": 8, "ωB97M-V_charge_on_them_e": -0.66, "ωB97M-V_chemical_potential_less_that_with_no_outer_waters_kJ_per_mol": -47.8}, {"hydrogen_bonds_given_to_the_outer_waters": 0, "hydrogen_bonds_taken_from_them": 7, "ωB97M-V_charge_on_them_e": -0.65, "ωB97M-V_chemical_potential_less_that_with_no_outer_waters_kJ_per_mol": -48.0}]}, {"species": "[In(HCO₃)(OH)(H₂O)₄]⁺", "spin": "singlet", "coordination_number": 6, "shape": "octahedral", "opposite_each_other": ["H₂O and H₂O", "H₂O and H₂O", "O of HCO₃ and OH"], "bonds_to_the_centre": [{"donor": "O of HCO₃", "B3LYP-D4_lengths_Å": [2.159], "ωB97M-V_bond_orders": [0.38]}, {"donor": "OH", "B3LYP-D4_lengths_Å": [2.049], "ωB97M-V_bond_orders": [0.61]}, {"donor": "H₂O", "B3LYP-D4_lengths_Å": [2.241, 2.257, 2.269, 2.272], "ωB97M-V_bond_orders": [0.3, 0.27, 0.27, 0.27]}], "ωB97M-V_charges_e": {"In": 1.65, "HCO₃": -0.63, "OH": -0.61, "H₂O, on average": 0.15}, "the_ligands'_movable_protons_are_on": {"O": 1}, "most_positive_proton": {"on": "O", "ωB97M-V_charge_e": 0.44, "B3LYP-D4_bond_length_Å": 0.973}, "ωB97M-V_levels_eV": {"highest filled": -10.877, "lowest empty": 0.093}, "ωB97M-V_dipole_D": 2.63, "ωB97M-V_SMD_solvation_energy_kJ_per_mol": -384.8, "CCSD_T1_diagnostic": 0.0138, "B3LYP-D4_zero_point_energy_kJ_per_mol": 366.3, "symmetry_number": 4, "searched": {"relaxations by the learned potential": 176, "constitutions ranked by DFT": 22, "forms that DFT began to relax": 9}, "other_forms": [{"form": "[In(HCO₃)(OH)(H₂O)₅]⁺", "spin": "singlet", "shape": "pentagonal bipyramidal", "donors": {"O of HCO₃": 1, "OH": 1, "H₂O": 5}, "the_ligands'_movable_protons_are_on": {"O": 1}, "free_energy_above_it_with_no_outer_waters_kJ_per_mol": {"ωB97M-V": 17.3, "PBE0-D3(BJ)": 23.7, "r²SCAN-D4": 15.7, "LC-ωPBE-D3(BJ)": 26.0}}, {"form": "[In(CO₃)(H₂O)₄]⁺", "spin": "singlet", "shape": "octahedral", "donors": {"O of CO₃": 2, "H₂O": 4}, "free_energy_above_it_with_no_outer_waters_kJ_per_mol": {"ωB97M-V": 15.9, "PBE0-D3(BJ)": 18.3, "r²SCAN-D4": 21.4, "LC-ωPBE-D3(BJ)": 13.0}}], "B3LYP-D4_atoms_Å": "In 0.000 0.000 0.000; O 0.080 1.581 -1.467; C 0.964 1.777 -2.373; O 0.755 2.836 -3.176; O 1.984 1.099 -2.585; O -0.342 -1.386 1.470; O 1.919 -0.814 -0.822; O 1.218 1.418 1.292; O -1.251 -1.074 -1.558; O -1.880 1.070 0.641; H -0.069 3.288 -2.920; H 0.414 -1.991 1.523; H 2.107 -0.182 -1.583; H 1.829 -1.701 -1.208; H 1.797 2.018 0.790; H 1.794 0.975 1.939; H -0.963 -0.926 -2.475; H -1.281 -2.040 -1.441; H -1.954 1.987 0.325; H -1.998 1.112 1.606", "forms_compared_with_outer_waters": {"about": "Each is from its own search, and as DFT left it. Their free energies are by ωB97M-V and the learned potential's vibrations, and are unsure by about 10 kJ/mol. ", "forms": [{"form": "[In(HCO₃)(OH)(H₂O)₄]⁺", "spin": "singlet", "shape": "octahedral", "donors": {"O of HCO₃": 1, "OH": 1, "H₂O": 4}, "the_ligands'_movable_protons_are_on": {"O": 1}, "free_energy_kJ_per_mol": 0}, {"form": "[In(HCO₃)(OH)(H₂O)₅]⁺", "spin": "singlet", "shape": "capped trigonal prismatic", "donors": {"O of HCO₃": 1, "OH": 1, "H₂O": 5}, "the_ligands'_movable_protons_are_on": {"O": 1}, "free_energy_kJ_per_mol": 23}]}, "its_clusters_with_outer_waters": [{"hydrogen_bonds_given_to_the_outer_waters": 8, "hydrogen_bonds_taken_from_them": 5, "ωB97M-V_charge_on_them_e": 0.39, "B3LYP-D4_bonds_to_the_centre_Å": {"O of HCO₃": [2.167], "OH": [2.11], "H₂O": [2.197, 2.233, 2.241, 2.248]}, "ωB97M-V_chemical_potential_less_that_with_no_outer_waters_kJ_per_mol": -44.5}], "the_first_cluster's_B3LYP-D4_atoms_Å": "In 0.000 0.000 0.000; O 0.261 1.349 -1.675; C 1.288 1.534 -2.413; O 1.251 2.573 -3.241; O 2.322 0.820 -2.417; O -0.429 -1.271 1.629; O 1.920 -0.994 -0.558; O 1.018 1.464 1.283; O -1.079 -1.355 -1.422; O -1.894 1.182 0.264; H 0.388 3.088 -3.129; H 0.338 -1.306 2.221; H 2.235 -0.434 -1.326; H 1.784 -1.937 -0.879; H 1.688 2.064 0.847; H 1.497 1.061 2.057; H -1.985 -0.994 -1.622; H -1.200 -2.230 -0.982; H -1.749 2.166 0.159; H -2.232 1.001 1.183; O 4.487 2.306 -1.614; H 4.711 2.986 -2.268; H 3.792 1.756 -2.045; O -0.842 -3.490 0.248; H -0.713 -2.762 0.925; H -1.457 -4.135 0.625; O -1.488 3.768 -0.243; H -2.199 4.350 0.068; H -0.640 4.187 0.072; O -0.997 3.907 -2.957; H -1.233 3.892 -1.997; H -0.902 4.845 -3.184; O 2.544 0.447 3.232; H 2.204 0.090 4.066; H 2.959 -0.313 2.741; O 0.835 4.963 0.399; H 0.846 5.399 1.264; H 1.612 4.352 0.408; O 2.886 3.160 0.446; H 3.486 2.909 -0.298; H 3.417 3.080 1.276; O 3.554 -1.464 1.642; H 3.051 -1.267 0.818; H 4.485 -1.319 1.414; O 1.461 -3.514 -1.227; H 0.659 -3.682 -0.675; H 2.145 -4.105 -0.877; O 4.155 2.674 2.831; H 3.605 1.903 3.106; H 4.021 3.341 3.520; O -2.390 0.212 2.711; H -3.205 -0.302 2.812; H -1.690 -0.443 2.431; O -3.366 -0.002 -1.776; H -4.187 -0.417 -1.471; H -3.052 0.542 -1.020"}], "run_times": ["a search by a learned potential (OrbMol-v2, with a cheap continuum), with single points by B3LYP-D4 in C-PCM water in PySCF, 3 runs (3 to 25 atoms): 18 to 179 s each on 8 vCPUs (AMD EPYC).", "relaxation of the likeliest forms by B3LYP-D4 in C-PCM water, in PySCF, 3 runs (19 to 25 atoms): 99 to 909 s each on 8 vCPUs (AMD EPYC, Intel Xeon).", "a search by a learned potential (OrbMol-v2, with a cheap continuum), with single points and forces by B3LYP-D4 in C-PCM water in PySCF, 2 runs (23 to 25 atoms): 411 to 483 s each on 8 vCPUs (AMD EPYC).", "relaxation of the likeliest forms by B3LYP-D4 in C-PCM water, in PySCF, 2 runs (3 to 4 atoms): 17 to 41 s each on 4 vCPUs (AMD EPYC, Intel Xeon).", "vibrations by B3LYP-D4 in C-PCM water, in PySCF, 2 runs (3 to 4 atoms): 5 to 15 s each on 4 vCPUs (AMD EPYC, Intel Xeon).", "def2-TZVPD single points in PySCF, in four functionals in SMD water, and in ωB97M-V also in C-PCM and a vacuum, 10 runs (3 to 25 atoms): 11 to 1,066 s each on 4 vCPUs (AMD EPYC, Intel Xeon).", "vibrations by B3LYP-D4 in C-PCM water, in PySCF, 6 runs (17 to 25 atoms): 238 to 863 s each on 16 vCPUs (AMD EPYC, Intel Xeon).", "a search of outer waters by a learned potential (OrbMol-v2, with a cheap continuum), 9 runs (40 to 61 atoms): 610 to 1,380 s each on 32 vCPUs (AMD EPYC, Intel Xeon).", "relaxation with outer waters by B3LYP-D4 in C-PCM water, in PySCF, 9 runs (40 to 61 atoms): 580 to 1,369 s each on 16 vCPUs (AMD EPYC, Intel Xeon).", "def2-TZVPD single points in PySCF, in three functionals in SMD water, 2 runs (55 atoms): 1,072 to 1,727 s each on 16 vCPUs (AMD EPYC).", "def2-TZVPD single points in PySCF, in three functionals in SMD water, 4 runs (56 to 61 atoms): 621 to 1,000 s each on 32 vCPUs (AMD EPYC, Intel Xeon).", "vibrations with outer waters by B3LYP-D4 in C-PCM water, in PySCF, 10 runs (40 to 56 atoms): 899 to 3,309 s each on 32 vCPUs (AMD EPYC, Intel Xeon).", "def2-TZVPD single points in PySCF, in three functionals in SMD water, 3 runs (40 atoms): 715 to 918 s each on 8 vCPUs (AMD EPYC, Intel Xeon)."]}